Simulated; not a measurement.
{"formula": "GdYAl6", "space_group": "P-6m2", "property": "Bader charges", "method": {"name": "r²SCAN, with Bader's analysis of the density", "program": "our DFT code", "known_error": "In our tests on over 100 crystals, our DFT code's and VASP's mean charges of an element differed by 0.01 e in the median, and by about 0.3 e at most, in perchlorates, where our DFT code's match a calculation with all the electrons."}, "notes": ["A Bader charge is not an oxidation state: in a salt it's usually smaller, and in an alloy it also counts how the atoms share the space.", "Our own script averages the atoms' charges, and gives any maximum of the density on a bond between two like atoms of a non-metal or metalloid to those atoms.", "Electrons between the atoms, as in an electride, count as an atom's unless the density has a maximum there.", "The remaining notes are on the crystal's structure and ground state.", "r²SCAN can choose the wrong magnetic order in a metal."], "structure": {"cell": {"a": 6.317, "c": 4.576}, "sites": [["Gd", "1a", 0, 0, 0], ["Y", "1d", "1/3", "2/3", 0.5], ["Al", "3j", 0.5222, 0.4778, 0], ["Al", "3k", 0.8109, 0.1891, 0.5]], "relaxed_in": "r²SCAN", "starting_structure": "a calculated one from the Open Quantum Materials Database"}, "values": {"mean_charges_e": {"Gd": 1.22, "Y": 1.44, "Al": -0.44}, "mean_basin_volumes_Å3": {"Gd": 18.9, "Y": 16.6, "Al": 20.4}}, "ground_state": {"method": "r²SCAN", "program": "our DFT code", "energy_above_hull_meV_per_atom": 0, "magnetic_order": "antiferromagnetic"}, "run_times": {"this_property": ["Our DFT code, r²SCAN single point with Bader charges (16 atoms, 384 k-points, spin-polarised): 59 s on 16 vCPUs (Intel Xeon)."]}}